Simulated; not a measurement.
{"material": "amorphous Hf₀.₆Zr₀.₄O₂ on GaAs", "family": "amorphous insulators on silicon, germanium and other cubic channels", "design": {"channel": "GaAs", "host": "Hf", "guest": "Zr", "share": 0.4, "nitrogen": 0}, "what": "one periodic stack of amorphous Hf₀.₆Zr₀.₄O₂ and GaAs(001), with two interfaces", "formula": "Ga48Hf25Zr17As40O96", "method": "A stack is periodic, with two abrupt interfaces on GaAs(001), and has no native oxide, interlayer, hydrogen or fixed charge. Both of the channel's faces end in Ga. The insulator has just enough extra anions to take the electrons of the faces' cut bonds. The insulator was melted and quenched between the faces by the learned potential PET-MAD, with every mass set to 25 u, under restraints that keep the channel whole, its back bonds free of anions, the anions apart and the film unpolarised. Then r²SCAN relaxed it for up to about eight steps at one k-point, with the channel's inner planes held, and lined up the two sides by the potentials at their atoms. The insulator's edges are medians over 6 cells of the glass alone, which PET-MAD quenched and r²SCAN relaxed. They are from PBE0 with 1/ε∞ of exact exchange, in one snapshot of PET-MAD's zero-point and 300 K vibrations. The channel's edges are HSE06's at r²SCAN's lattice, with the valence edge raised as spin–orbit coupling raises r²SCAN's. The code is our DFT code, but for the channel's lattice and spin–orbit shift and the glass's ε∞, which are VASP's.", "check_against_measurements": {"summary": "This method failed its check, against internal photoemission from one group on 12 channels and photoemission from seven groups on silicon. Between channels, a change in the insulator's conduction edge over the channel's valence edge was 0.68 eV off (root mean square), where 0.5 was allowed and predicting no change gives 0.70. A change of insulator was 0.69 eV off for electrons, against 0.64, and 0.87 for holes, against 0.92. Without silica, both were about twice as far off as predicting no change. Against internal photoemission, the conduction edges of insulators other than silica lay 0.5 eV too low on silicon, on average, and 0.5 eV too high on germanium. Barriers for holes were 0.7 eV too high on average, and Al₂O₃'s and HfO₂'s on silicon 0.9 to 2.3 eV too high. Nine of the alloy channels weren't compared, SiGe among them. The channel's gap, which the barrier for electrons subtracts, is unchecked, as are the density, the permittivity and the bonds.", "properties": {}}, "caveats": ["The potential feels no long-range field, and it sets where the ions near the interface end up, and so the interface's dipole. Melting eight pairs again in r²SCAN moved their mean barriers by up to 0.7 eV, and the standard errors leave that out.", "A stack has a gap if r²SCAN gives it over 0.3 eV at its one k-point. The others are averaged in, and the mean is unsound if they are the majority.", "By our own rule, a cell is partly crystallised if its cations' strongest Bragg peak is over half a perfect crystal's. Glassy ones have 0.15 to 0.4 of it, and some lie between.", "The hybrid's gaps of these glasses can miss those of real films by about 2 eV either way. Silica's is 9.9 eV against a measured 8.9 (Afanas'ev and Stesmans, 2000)."], "this_stack": {"electron_barrier_ev": 2.051, "hole_barrier_ev": 2.515, "r2scan_gap_at_one_k_point_ev": 1.828}, "mean_of_all_stacks": {"electron_barrier_ev": 1.793, "hole_barrier_ev": 2.772, "percent_with_a_gap": 100.0}, "partly_crystallised": false, "strongest_bragg_peak_of_the_cations": 0.266, "mean_atom_of_the_channel_faces": {"bonds_to_insulator_anions": 2.0, "bonds_to_insulator_cations": 0.125, "bonds_along_the_face": 0.0, "share_with_under_four_bonds": 0.0}, "largest_force_left_ev_angstrom": 0.117, "quench_ps": 13.8, "structure_from_learned_potential": {"lattice_angstrom": [[11.336, 0.0, 0.0], [0.0, 11.336, 0.0], [0.0, 0.0, 30.93]], "sites_fractional": [["Ga", 0.9898, 0.975, 0.4584], ["Ga", 0.2756, 0.2638, 0.4558], ["Ga", 0.0079, 0.5208, 0.4642], ["Ga", 0.23, 0.7265, 0.4661], ["Ga", 0.5162, 0.0037, 0.4617], ["Ga", 0.7321, 0.2261, 0.4597], ["Ga", 0.4957, 0.4853, 0.467], ["Ga", 0.7796, 0.7691, 0.4505], ["As", 0.1221, 0.3772, 0.4178], ["As", 0.3807, 0.1191, 0.4121], ["As", 0.1369, 0.8733, 0.4151], ["As", 0.3738, 0.6184, 0.4191], ["As", 0.6327, 0.3809, 0.417], ["As", 0.8721, 0.1159, 0.414], ["As", 0.6248, 0.8742, 0.4137], ["As", 0.8824, 0.6216, 0.4086], ["Ga", 0.9977, 0.2484, 0.369], ["Ga", 0.2501, 0.0002, 0.3669], ["Ga", 0.007, 0.754, 0.3669], ["Ga", 0.2503, 0.4999, 0.3688], ["Ga", 0.5052, 0.254, 0.3686], ["Ga", 0.7485, 0.0009, 0.3657], ["Ga", 0.4939, 0.7439, 0.3691], ["Ga", 0.7504, 0.5005, 0.3665], ["As", 0.125, 0.125, 0.3207], ["As", 0.375, 0.375, 0.3207], ["As", 0.125, 0.625, 0.3207], ["As", 0.375, 0.875, 0.3207], ["As", 0.625, 0.125, 0.3207], ["As", 0.875, 0.375, 0.3207], ["As", 0.625, 0.625, 0.3207], ["As", 0.875, 0.875, 0.3207], ["Ga", 0.0, 0.0, 0.2749], ["Ga", 0.25, 0.25, 0.2749], ["Ga", 0.0, 0.5, 0.2749], ["Ga", 0.25, 0.75, 0.2749], ["Ga", 0.5, 0.0, 0.2749], ["Ga", 0.75, 0.25, 0.2749], ["Ga", 0.5, 0.5, 0.2749], ["Ga", 0.75, 0.75, 0.2749], ["As", 0.125, 0.375, 0.2291], ["As", 0.375, 0.125, 0.2291], ["As", 0.125, 0.875, 0.2291], ["As", 0.375, 0.625, 0.2291], ["As", 0.625, 0.375, 0.2291], ["As", 0.875, 0.125, 0.2291], ["As", 0.625, 0.875, 0.2291], ["As", 0.875, 0.625, 0.2291], ["Ga", 0.0, 0.25, 0.1833], ["Ga", 0.25, 0.0, 0.1833], ["Ga", 0.0, 0.75, 0.1833], ["Ga", 0.25, 0.5, 0.1833], ["Ga", 0.5, 0.25, 0.1833], ["Ga", 0.75, 0.0, 0.1833], ["Ga", 0.5, 0.75, 0.1833], ["Ga", 0.75, 0.5, 0.1833], ["As", 0.125, 0.125, 0.1374], ["As", 0.375, 0.375, 0.1374], ["As", 0.125, 0.625, 0.1374], ["As", 0.375, 0.875, 0.1374], ["As", 0.625, 0.125, 0.1374], ["As", 0.875, 0.375, 0.1374], ["As", 0.625, 0.625, 0.1374], ["As", 0.875, 0.875, 0.1374], ["Ga", 0.0023, 0.9973, 0.09], ["Ga", 0.2529, 0.2531, 0.0881], ["Ga", 0.997, 0.5036, 0.0902], ["Ga", 0.2499, 0.7536, 0.0918], ["Ga", 0.4932, 0.0069, 0.0911], ["Ga", 0.7538, 0.2496, 0.0903], ["Ga", 0.4973, 0.5013, 0.0881], ["Ga", 0.752, 0.7503, 0.0939], ["As", 0.1211, 0.3777, 0.0428], ["As", 0.3902, 0.137, 0.0371], ["As", 0.1359, 0.88, 0.0414], ["As", 0.3683, 0.6367, 0.0438], ["As", 0.6371, 0.3765, 0.0411], ["As", 0.8804, 0.1223, 0.0432], ["As", 0.6226, 0.8764, 0.0522], ["As", 0.8894, 0.6516, 0.0458], ["Ga", 0.0124, 0.2384, 0.9955], ["Ga", 0.2453, 0.025, 0.9952], ["Ga", 0.0398, 0.7536, 0.986], ["Ga", 0.2259, 0.5245, 0.9983], ["Ga", 0.5541, 0.229, 0.9888], ["Ga", 0.7438, 0.9928, 0.0044], ["Ga", 0.5114, 0.757, 0.0017], ["Ga", 0.7475, 0.5393, 0.0056], ["O", 0.6645, 0.5362, 0.6813], ["Hf", 0.6589, 0.6639, 0.5564], ["O", 0.0923, 0.6538, 0.4846], ["Hf", 0.7146, 0.4651, 0.8515], ["O", 0.6845, 0.9972, 0.6916], ["Hf", 0.77, 0.0425, 0.8103], ["O", 0.2731, 0.2023, 0.5129], ["Zr", 0.5505, 0.9545, 0.5831], ["O", 0.3651, 0.6585, 0.9131], ["O", 0.6187, 0.6371, 0.981], ["O", 0.7444, 0.7119, 0.5046], ["Hf", 0.6889, 0.3717, 0.6678], ["Zr", 0.4606, 0.1913, 0.5229], ["O", 0.0734, 0.3337, 0.5268], ["Hf", 0.2378, 0.3574, 0.549], ["Zr", 0.5243, 0.2121, 0.8828], ["Hf", 0.7109, 0.7484, 0.8257], ["O", 0.0572, 0.8563, 0.7356], ["O", 0.1962, 0.7684, 0.8754], ["Zr", 0.2165, 0.7593, 0.7733], ["O", 0.5828, 0.284, 0.7104], ["O", 0.7256, 0.1839, 0.7739], ["Zr", 0.3149, 0.338, 0.6495], ["O", 0.3286, 0.7809, 0.6184], ["Hf", 0.5357, 0.1212, 0.6813], ["Zr", 0.1738, 0.5665, 0.6923], ["O", 0.2439, 0.9573, 0.9394], ["Zr", 0.9394, 0.7573, 0.6311], ["Hf", 0.5365, 0.253, 0.7725], ["O", 0.4796, 0.8742, 0.7337], ["O", 0.9706, 0.9362, 0.6471], ["O", 0.4262, 0.9022, 0.8541], ["Hf", 0.3769, 0.6892, 0.5681], ["O", 0.3945, 0.2909, 0.5764], ["O", 0.3074, 0.7515, 0.5163], ["O", 0.3178, 0.531, 0.6577], ["O", 0.743, 0.8711, 0.9592], ["O", 0.6377, 0.803, 0.8846], ["O", 0.3558, 0.2472, 0.8866], ["O", 0.8655, 0.8447, 0.8141], ["Hf", 0.2353, 0.5904, 0.8706], ["O", 0.3891, 0.4742, 0.8668], ["Zr", 0.9977, 0.5257, 0.8002], ["O", 0.0452, 0.6438, 0.6589], ["O", 0.6366, 0.9205, 0.8027], ["O", 0.7207, 0.0608, 0.8744], ["O", 0.4827, 0.8461, 0.9521], ["O", 0.5317, 0.3242, 0.9401], ["Hf", 0.5087, 0.4327, 0.5752], ["Hf", 0.9871, 0.4901, 0.9228], ["O", 0.9454, 0.5974, 0.7434], ["O", 0.6952, 0.3972, 0.5997], ["O", 0.0253, 0.7676, 0.5747], ["O", 0.0429, 0.599, 0.8718], ["Hf", 0.4526, 0.5233, 0.7993], ["O", 0.1588, 0.4395, 0.9118], ["O", 0.6438, 0.5483, 0.9025], ["O", 0.9021, 0.1726, 0.8345], ["Hf", 0.0688, 0.0068, 0.7032], ["O", 0.3502, 0.466, 0.9683], ["O", 0.3333, 0.5117, 0.5615], ["O", 0.5973, 0.1441, 0.4761], ["O", 0.923, 0.1224, 0.6891], ["O", 0.4951, 0.4021, 0.6423], ["O", 0.0013, 0.3546, 0.7738], ["O", 0.5528, 0.5482, 0.5201], ["Zr", 0.0633, 0.0211, 0.9214], ["O", 0.59, 0.3194, 0.5326], ["O", 0.2842, 0.9127, 0.7837], ["O", 0.7159, 0.9428, 0.6005], ["O", 0.8405, 0.5676, 0.9533], ["Hf", 0.4574, 0.9669, 0.7925], ["O", 0.2277, 0.972, 0.6815], ["O", 0.5361, 0.7896, 0.5567], ["O", 0.9177, 0.0407, 0.7724], ["Hf", 0.7115, 0.238, 0.5737], ["O", 0.6862, 0.1867, 0.6415], ["Zr", 0.9046, 0.7604, 0.749], ["O", 0.4615, 0.003, 0.519], ["O", 0.3817, 0.1888, 0.6665], ["O", 0.3795, 0.3546, 0.7749], ["Hf", 0.3483, 0.8401, 0.9049], ["O", 0.8743, 0.1589, 0.5909], ["Hf", 0.0569, 0.1025, 0.8143], ["Zr", 0.6239, 0.963, 0.9178], ["Hf", 0.8628, 0.2286, 0.8948], ["Hf", 0.9713, 0.1981, 0.537], ["O", 0.49, 0.0718, 0.9148], ["Hf", 0.6453, 0.8286, 0.7086], ["Zr", 0.4965, 0.5759, 0.6749], ["O", 0.0815, 0.1793, 0.8838], ["O", 0.1633, 0.5354, 0.7561], ["Zr", 0.9359, 0.7042, 0.5263], ["O", 0.0233, 0.065, 0.5054], ["O", 0.1831, 0.328, 0.607], ["O", 0.1982, 0.3721, 0.6998], ["O", 0.8116, 0.24, 0.5141], ["O", 0.9482, 0.3224, 0.9485], ["O", 0.9059, 0.0862, 0.9313], ["O", 0.4803, 0.0992, 0.743], ["Hf", 0.7262, 0.7028, 0.9297], ["O", 0.5859, 0.3861, 0.8143], ["O", 0.4757, 0.9781, 0.6419], ["Zr", 0.0025, 0.7825, 0.8633], ["O", 0.3163, 0.6444, 0.8126], ["O", 0.9183, 0.534, 0.5131], ["O", 0.0934, 0.15, 0.7464], ["O", 0.5943, 0.6109, 0.8228], ["O", 0.5724, 0.1284, 0.5721], ["O", 0.7015, 0.2959, 0.8811], ["Zr", 0.4663, 0.4979, 0.9249], ["Zr", 0.8168, 0.0407, 0.6444], ["O", 0.8302, 0.3403, 0.7023], ["O", 0.3904, 0.3652, 0.4846], ["O", 0.6516, 0.0976, 0.972], ["O", 0.5292, 0.6003, 0.6002], ["O", 0.719, 0.7452, 0.7588], ["O", 0.509, 0.1347, 0.8219], ["O", 0.8949, 0.4101, 0.8734], ["O", 0.8409, 0.7167, 0.8813], ["O", 0.0993, 0.6061, 0.9688], ["O", 0.907, 0.8451, 0.4796], ["O", 0.8135, 0.6847, 0.5873], ["O", 0.1192, 0.1235, 0.9753], ["O", 0.0133, 0.8393, 0.934], ["O", 0.4659, 0.566, 0.7383], ["Hf", 0.1925, 0.3452, 0.7653], ["O", 0.1972, 0.2147, 0.8131], ["Zr", 0.8956, 0.2262, 0.7424], ["O", 0.2651, 0.7252, 0.7107], ["Hf", 0.2047, 0.3039, 0.8715], ["O", 0.8247, 0.7914, 0.6879], ["O", 0.0568, 0.7157, 0.8027], ["O", 0.5324, 0.7512, 0.6685], ["Hf", 0.3592, 0.8587, 0.6755], ["O", 0.1699, 0.4407, 0.8272], ["O", 0.8243, 0.5719, 0.8166], ["O", 0.0571, 0.9615, 0.8555]]}, "structure_after_r2scan": {"lattice_angstrom": [[11.336, 0.0, 0.0], [0.0, 11.336, 0.0], [0.0, 0.0, 30.93]], "sites_fractional": [["Ga", 0.9847, 0.9744, 0.4579], ["Ga", 0.2722, 0.2611, 0.4542], ["Ga", 0.0036, 0.5164, 0.4633], ["Ga", 0.2236, 0.7244, 0.4651], ["Ga", 0.5119, 0.0019, 0.4596], ["Ga", 0.7279, 0.2242, 0.4593], ["Ga", 0.4913, 0.4807, 0.4658], ["Ga", 0.774, 0.7675, 0.449], ["As", 0.1197, 0.3755, 0.4174], ["As", 0.3783, 0.1181, 0.4107], ["As", 0.1337, 0.8731, 0.4151], ["As", 0.3706, 0.6169, 0.4188], ["As", 0.6309, 0.3794, 0.4164], ["As", 0.8694, 0.1158, 0.4136], ["As", 0.6212, 0.8726, 0.4122], ["As", 0.8798, 0.6202, 0.408], ["Ga", 0.9964, 0.247, 0.3687], ["Ga", 0.2479, 0.998, 0.3664], ["Ga", 0.0054, 0.7528, 0.3669], ["Ga", 0.2488, 0.4984, 0.3685], ["Ga", 0.5044, 0.253, 0.3681], ["Ga", 0.7469, 0.9994, 0.3655], ["Ga", 0.4913, 0.7412, 0.3685], ["Ga", 0.7489, 0.4991, 0.3661], ["As", 0.125, 0.125, 0.3207], ["As", 0.375, 0.375, 0.3207], ["As", 0.125, 0.625, 0.3207], ["As", 0.375, 0.875, 0.3207], ["As", 0.625, 0.125, 0.3207], ["As", 0.875, 0.375, 0.3207], ["As", 0.625, 0.625, 0.3207], ["As", 0.875, 0.875, 0.3207], ["Ga", 0.0, 0.0, 0.2749], ["Ga", 0.25, 0.25, 0.2749], ["Ga", 0.0, 0.5, 0.2749], ["Ga", 0.25, 0.75, 0.2749], ["Ga", 0.5, 0.0, 0.2749], ["Ga", 0.75, 0.25, 0.2749], ["Ga", 0.5, 0.5, 0.2749], ["Ga", 0.75, 0.75, 0.2749], ["As", 0.125, 0.375, 0.2291], ["As", 0.375, 0.125, 0.2291], ["As", 0.125, 0.875, 0.2291], ["As", 0.375, 0.625, 0.2291], ["As", 0.625, 0.375, 0.2291], ["As", 0.875, 0.125, 0.2291], ["As", 0.625, 0.875, 0.2291], ["As", 0.875, 0.625, 0.2291], ["Ga", 0.0, 0.25, 0.1833], ["Ga", 0.25, 0.0, 0.1833], ["Ga", 0.0, 0.75, 0.1833], ["Ga", 0.25, 0.5, 0.1833], ["Ga", 0.5, 0.25, 0.1833], ["Ga", 0.75, 0.0, 0.1833], ["Ga", 0.5, 0.75, 0.1833], ["Ga", 0.75, 0.5, 0.1833], ["As", 0.125, 0.125, 0.1374], ["As", 0.375, 0.375, 0.1374], ["As", 0.125, 0.625, 0.1374], ["As", 0.375, 0.875, 0.1374], ["As", 0.625, 0.125, 0.1374], ["As", 0.875, 0.375, 0.1374], ["As", 0.625, 0.625, 0.1374], ["As", 0.875, 0.875, 0.1374], ["Ga", 0.0035, 0.9947, 0.0903], ["Ga", 0.2528, 0.2507, 0.0886], ["Ga", 0.9988, 0.501, 0.0904], ["Ga", 0.2489, 0.7533, 0.0917], ["Ga", 0.4928, 0.0057, 0.0913], ["Ga", 0.7524, 0.2496, 0.0904], ["Ga", 0.4979, 0.4995, 0.0885], ["Ga", 0.7517, 0.7506, 0.0939], ["As", 0.1206, 0.3722, 0.0436], ["As", 0.3831, 0.1304, 0.0377], ["As", 0.1289, 0.8717, 0.0411], ["As", 0.3663, 0.6314, 0.0448], ["As", 0.6331, 0.3737, 0.0409], ["As", 0.8779, 0.1184, 0.045], ["As", 0.6192, 0.8728, 0.0523], ["As", 0.8874, 0.6466, 0.0462], ["Ga", 0.0118, 0.2281, 0.9978], ["Ga", 0.2378, 0.0151, 0.9956], ["Ga", 0.0269, 0.7402, 0.9861], ["Ga", 0.2263, 0.5175, 0.9992], ["Ga", 0.5427, 0.2234, 0.991], ["Ga", 0.7429, 0.99, 0.0055], ["Ga", 0.5081, 0.7492, 0.0026], ["Ga", 0.7439, 0.5367, 0.0056], ["O", 0.6529, 0.5259, 0.6817], ["Hf", 0.6505, 0.66, 0.5547], ["O", 0.0857, 0.6512, 0.4827], ["Hf", 0.716, 0.466, 0.8516], ["O", 0.6771, 0.9862, 0.69], ["Hf", 0.7333, 0.0799, 0.8169], ["O", 0.2677, 0.1982, 0.5109], ["Zr", 0.5378, 0.9488, 0.582], ["O", 0.3572, 0.651, 0.9138], ["O", 0.6163, 0.6331, 0.9814], ["O", 0.7359, 0.7101, 0.5029], ["Hf", 0.6818, 0.3622, 0.6671], ["Zr", 0.455, 0.1869, 0.5209], ["O", 0.0666, 0.3301, 0.5245], ["Hf", 0.2302, 0.3508, 0.5474], ["Zr", 0.5226, 0.2003, 0.8867], ["Hf", 0.7049, 0.7603, 0.8255], ["O", 0.0385, 0.8458, 0.7342], ["O", 0.1903, 0.7592, 0.8751], ["Zr", 0.2186, 0.7422, 0.7732], ["O", 0.5738, 0.2759, 0.7092], ["O", 0.7215, 0.2111, 0.7732], ["Zr", 0.3064, 0.3268, 0.6479], ["O", 0.319, 0.7735, 0.6168], ["Hf", 0.5276, 0.1103, 0.6826], ["Zr", 0.1587, 0.5546, 0.6918], ["O", 0.232, 0.9426, 0.9402], ["Zr", 0.931, 0.7452, 0.6279], ["Hf", 0.5357, 0.2564, 0.7723], ["O", 0.4837, 0.8695, 0.7351], ["O", 0.9559, 0.9235, 0.6447], ["O", 0.4205, 0.9, 0.8546], ["Hf", 0.3697, 0.6812, 0.5669], ["O", 0.3881, 0.285, 0.5747], ["O", 0.2996, 0.7445, 0.5157], ["O", 0.3046, 0.5193, 0.6579], ["O", 0.736, 0.8668, 0.9612], ["O", 0.6378, 0.8076, 0.8864], ["O", 0.3578, 0.2352, 0.874], ["O", 0.8743, 0.8045, 0.8105], ["Hf", 0.2309, 0.5805, 0.8708], ["O", 0.3893, 0.4701, 0.8668], ["Zr", 0.0025, 0.5101, 0.797], ["O", 0.0404, 0.6324, 0.6536], ["O", 0.6383, 0.9251, 0.8063], ["O", 0.6949, 0.074, 0.8835], ["O", 0.4733, 0.8373, 0.9529], ["O", 0.5218, 0.3142, 0.9409], ["Hf", 0.5024, 0.4262, 0.5746], ["Hf", 0.9883, 0.4797, 0.9261], ["O", 0.9659, 0.585, 0.7373], ["O", 0.6868, 0.3881, 0.5996], ["O", 0.0163, 0.7647, 0.5721], ["O", 0.0387, 0.5857, 0.8744], ["Hf", 0.458, 0.5234, 0.8006], ["O", 0.1569, 0.4222, 0.9116], ["O", 0.6369, 0.5456, 0.9037], ["O", 0.8868, 0.1721, 0.844], ["Hf", 0.0578, 0.9896, 0.7001], ["O", 0.3497, 0.459, 0.9692], ["O", 0.3256, 0.5039, 0.5608], ["O", 0.595, 0.1398, 0.4751], ["O", 0.9112, 0.1063, 0.6887], ["O", 0.4848, 0.3945, 0.6414], ["O", 0.0033, 0.3402, 0.77], ["O", 0.5452, 0.5432, 0.5194], ["Zr", 0.051, 0.0073, 0.9224], ["O", 0.5843, 0.3141, 0.5316], ["O", 0.2869, 0.8966, 0.7822], ["O", 0.7026, 0.9335, 0.5993], ["O", 0.8408, 0.5681, 0.9545], ["Hf", 0.4554, 0.9607, 0.7918], ["O", 0.2189, 0.9592, 0.6798], ["O", 0.526, 0.7838, 0.5556], ["O", 0.8787, 0.0453, 0.7816], ["Hf", 0.7033, 0.2303, 0.5727], ["O", 0.6744, 0.1772, 0.6407], ["Zr", 0.8963, 0.7398, 0.746], ["O", 0.4556, 0.999, 0.5166], ["O", 0.3764, 0.1788, 0.6652], ["O", 0.3787, 0.3521, 0.7763], ["Hf", 0.3385, 0.8321, 0.9045], ["O", 0.8655, 0.1511, 0.5907], ["Hf", 0.0329, 0.0912, 0.8171], ["Zr", 0.607, 0.9564, 0.9237], ["Hf", 0.841, 0.228, 0.9023], ["Hf", 0.9654, 0.1951, 0.5374], ["O", 0.4721, 0.066, 0.921], ["Hf", 0.6404, 0.8161, 0.7057], ["Zr", 0.4849, 0.5648, 0.6748], ["O", 0.0881, 0.1558, 0.884], ["O", 0.1746, 0.5227, 0.7558], ["Zr", 0.9277, 0.7012, 0.5237], ["O", 0.0165, 0.0638, 0.5053], ["O", 0.1754, 0.3127, 0.605], ["O", 0.1917, 0.3553, 0.6996], ["O", 0.8067, 0.2354, 0.5139], ["O", 0.9425, 0.3146, 0.953], ["O", 0.8987, 0.0799, 0.9344], ["O", 0.471, 0.098, 0.7452], ["Hf", 0.7237, 0.698, 0.9294], ["O", 0.5881, 0.3933, 0.8114], ["O", 0.4674, 0.9681, 0.6422], ["Zr", 0.9949, 0.7637, 0.8618], ["O", 0.3175, 0.6376, 0.8141], ["O", 0.9126, 0.5302, 0.5119], ["O", 0.0669, 0.111, 0.7486], ["O", 0.6001, 0.6148, 0.8233], ["O", 0.5639, 0.1219, 0.5707], ["O", 0.6863, 0.2986, 0.8795], ["Zr", 0.4635, 0.494, 0.9249], ["Zr", 0.8062, 0.0331, 0.6424], ["O", 0.8276, 0.3287, 0.698], ["O", 0.3875, 0.3601, 0.4831], ["O", 0.6454, 0.0956, 0.9752], ["O", 0.5223, 0.594, 0.5995], ["O", 0.7102, 0.743, 0.7581], ["O", 0.5394, 0.1321, 0.8213], ["O", 0.8811, 0.4031, 0.8811], ["O", 0.8254, 0.6912, 0.8766], ["O", 0.097, 0.5954, 0.9699], ["O", 0.8996, 0.8453, 0.4781], ["O", 0.8066, 0.6757, 0.5848], ["O", 0.1128, 0.1122, 0.976], ["O", 0.9975, 0.8216, 0.9333], ["O", 0.4603, 0.5625, 0.739], ["Hf", 0.1992, 0.3408, 0.7654], ["O", 0.1768, 0.2061, 0.8103], ["Zr", 0.8906, 0.2166, 0.7405], ["O", 0.2545, 0.7142, 0.7089], ["Hf", 0.1995, 0.2875, 0.8697], ["O", 0.8147, 0.771, 0.6854], ["O", 0.0667, 0.6936, 0.8036], ["O", 0.5175, 0.74, 0.6688], ["Hf", 0.3494, 0.8464, 0.6736], ["O", 0.1654, 0.4302, 0.8275], ["O", 0.8331, 0.531, 0.8091], ["O", 0.0359, 0.9464, 0.856]]}, "definitions": "The barrier for holes is the channel's valence edge less the insulator's, and that for electrons is the insulator's conduction edge less the channel's. By our own rule, the glass's valence edge passes over one filled level for every 20 anions, which in oxides usually puts it 0.2 to 0.7 eV under the highest, and with nitrogen can put it further. Its conduction edge passes over up to as many empty levels that are spread over fewer than ten atoms.", "run_times": ["r²SCAN and HSE06 on the channel's crystal in our DFT code (8 atoms): 46 s on 16 vCPUs (Intel Xeon).", "melt, quench and vibrations of the glass with PET-MAD, 6 runs (99 atoms): 1,323 to 3,395 s each on 4 vCPUs (AMD EPYC, Intel Xeon).", "r²SCAN relaxation of the glass in our DFT code, 6 runs (99 atoms): 97 to 280 s each on 16 vCPUs (AMD EPYC, Intel Xeon).", "levels of the glass in our DFT code, once with HSE06 and twice with dielectric-dependent PBE0, 6 runs (99 atoms): 339 to 911 s each on 16 vCPUs (AMD EPYC, Intel Xeon).", "melt and quench of the insulator on the channel with PET-MAD, 10 runs (226 atoms): 552 to 1,544 s each on 16 vCPUs (AMD EPYC, Intel Xeon).", "r²SCAN relaxation of the stack in our DFT code, 10 runs (226 atoms): 315 to 813 s each on 16 vCPUs (AMD EPYC, Intel Xeon)."]}